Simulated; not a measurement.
{"formula": "Cu2Mn3Ti(PO4)6", "space_group": "P1", "property": "electric field gradients and quadrupole couplings", "method": {"name": "r²SCAN+U (U = 3 eV on Cu, 1.7 eV on Mn and 1.4 eV on Ti)", "program": "dft", "known_error": "In our tests on 74 crystals, none a known magnet or with a U, 83 quadrupole couplings lay typically 10% from the measured ones, but small ones can be far off, and in four salts with nearly degenerate d orbitals Fe's Mössbauer splittings were mostly 1.6 to 3 times too large."}, "notes": ["The gradients are for atoms at rest. Vzz is the tensor's principal value of largest size. A coupling is the size of eQVzz/h, for the isotope's tabulated quadrupole moment Q (Stone, IAEA, INDC(NDS)-0833, 2021). A site's number counts its element's sites in the structure's order.", "The gradients are those of the magnetic state, whose order, uneven filling of the orbitals or slight distortion can give a site a gradient or an asymmetry that the structure's symmetry forbids. Where it makes a site's atoms differ, the largest is given. An NQR line leaves out the hyperfine field of that order, which would split it.", "The remaining notes are on the crystal's structure and ground state.", "In our tests on ten oxides and oxychlorides of divalent Cu, the gap in r²SCAN with a U missed measured ones by 0.4 eV on average, and was from 1.0 too narrow to 0.4 too wide.", "r²SCAN+U can choose the wrong magnetic order, or give one to a crystal that really has none.", "Where Cu is beyond divalent, the gap and the moments can be false: r²SCAN with a U gave both to LaCuO₃, whose films are paramagnetic metals (Wang et al., arXiv:2504.07369, 2025).", "With a U, an order of the d orbitals can distort a crystal far more than it really does."], "caution": "Some of these results are doubtful; see the notes after them.", "structure": {"cell": {"a": 8.121, "b": 8.385, "c": 8.449, "alpha": 116.8, "beta": 92.35, "gamma": 118.28}, "sites": [["Cu", "1a", 0, 0, 0], ["Cu", "1a", 0.4878, 0.9851, 0.4873], ["Mn", "1a", 0.3538, 0.2823, 0.6405], ["Mn", "1a", 0.6262, 0.6942, 0.3324], ["Mn", "1a", 0.8464, 0.2738, 0.1322], ["Ti", "1a", 0.1303, 0.6976, 0.8383], ["P", "1a", 0.0268, 0.7679, 0.2333], ["P", "1a", 0.2448, 0.5073, 0.453], ["P", "1a", 0.4331, 0.1976, 0.9488], ["P", "1a", 0.556, 0.7832, 0.0257], ["P", "1a", 0.7276, 0.4583, 0.5082], ["P", "1a", 0.9481, 0.2029, 0.7444], ["O", "1a", 0.0198, 0.4369, 0.8194], ["O", "1a", 0.0487, 0.8119, 0.0703], ["O", "1a", 0.0896, 0.343, 0.2546], ["O", "1a", 0.1043, 0.1642, 0.6805], ["O", "1a", 0.175, 0.6204, 0.6036], ["O", "1a", 0.2252, 0.0047, 0.9148], ["O", "1a", 0.2257, 0.9131, 0.3874], ["O", "1a", 0.2972, 0.3772, 0.4954], ["O", "1a", 0.3878, 0.8002, 0.9647], ["O", "1a", 0.416, 0.6887, 0.4427], ["O", "1a", 0.4365, 0.1731, 0.7565], ["O", "1a", 0.4516, 0.3973, 0.0929], ["O", "1a", 0.5444, 0.5887, 0.8783], ["O", "1a", 0.547, 0.8047, 0.2155], ["O", "1a", 0.5571, 0.2777, 0.5212], ["O", "1a", 0.5934, 0.1648, 0.9994], ["O", "1a", 0.6707, 0.5838, 0.4643], ["O", "1a", 0.75, 0.0545, 0.5897], ["O", "1a", 0.7627, 0.9829, 0.0668], ["O", "1a", 0.798, 0.3413, 0.3588], ["O", "1a", 0.8785, 0.817, 0.3046], ["O", "1a", 0.8835, 0.6214, 0.7039], ["O", "1a", 0.93, 0.1659, 0.9111], ["O", "1a", 0.9504, 0.5312, 0.1497]], "relaxed_in": "r²SCAN+U (U = 3 eV on Cu, 1.7 eV on Mn and 1.4 eV on Ti)", "starting_structure": "a calculated one from the Materials Project"}, "values": {"sites": {"Cu1": {"Vzz_1e21_V_per_m2": -19.8, "asymmetry": 0.48, "Vzz_axis": "at 84° to its shortest bond (to O)", "isotope": "63Cu", "quadrupole_coupling_size_MHz": 105, "highest_NQR_line_MHz": 54.7}, "Cu2": {"Vzz_1e21_V_per_m2": 20.8, "asymmetry": 0.97, "Vzz_axis": "towards a neighbouring O", "isotope": "63Cu", "quadrupole_coupling_size_MHz": 111, "highest_NQR_line_MHz": 63.3}, "Mn1": {"Vzz_1e21_V_per_m2": -3.91, "asymmetry": 0.6, "isotope": "55Mn", "quadrupole_coupling_size_MHz": 31.2, "highest_NQR_line_MHz": 8.83}, "Mn2": {"Vzz_1e21_V_per_m2": -4.62, "asymmetry": 0.63, "isotope": "55Mn", "quadrupole_coupling_size_MHz": 36.9, "highest_NQR_line_MHz": 10.4}, "Mn3": {"Vzz_1e21_V_per_m2": -2.54, "asymmetry": 0.67, "isotope": "55Mn", "quadrupole_coupling_size_MHz": 20.3, "highest_NQR_line_MHz": 5.66}, "Ti": {"Vzz_1e21_V_per_m2": -3.73, "asymmetry": 0.47, "isotope": "49Ti", "quadrupole_coupling_size_MHz": 22.3, "highest_NQR_line_MHz": 4.66}, "P1": {"Vzz_1e21_V_per_m2": -2.63, "asymmetry": 0.21}, "P2": {"Vzz_1e21_V_per_m2": -1.21, "asymmetry": 0.9}, "P3": {"Vzz_1e21_V_per_m2": -3.16, "asymmetry": 0.4}, "P4": {"Vzz_1e21_V_per_m2": -3.25, "asymmetry": 0.52}, "P5": {"Vzz_1e21_V_per_m2": 1.44, "asymmetry": 0.76}, "P6": {"Vzz_1e21_V_per_m2": -2.66, "asymmetry": 0.3}, "O1": {"Vzz_1e21_V_per_m2": 9.68, "asymmetry": 0.17, "isotope": "17O", "quadrupole_coupling_size_MHz": 5.99, "highest_NQR_line_MHz": 1.79}, "O2": {"Vzz_1e21_V_per_m2": 10.0, "asymmetry": 0.85, "isotope": "17O", "quadrupole_coupling_size_MHz": 6.2, "highest_NQR_line_MHz": 1.68}, "O3": {"Vzz_1e21_V_per_m2": 11.0, "asymmetry": 0.84, "isotope": "17O", "quadrupole_coupling_size_MHz": 6.78, "highest_NQR_line_MHz": 1.84}, "O4": {"Vzz_1e21_V_per_m2": 10.9, "asymmetry": 0.24, "isotope": "17O", "quadrupole_coupling_size_MHz": 6.75, "highest_NQR_line_MHz": 2.0}, "O5": {"Vzz_1e21_V_per_m2": 9.8, "asymmetry": 0.18, "isotope": "17O", "quadrupole_coupling_size_MHz": 6.06, "highest_NQR_line_MHz": 1.81}, "O6": {"Vzz_1e21_V_per_m2": 9.99, "asymmetry": 0.88, "isotope": "17O", "quadrupole_coupling_size_MHz": 6.18, "highest_NQR_line_MHz": 1.67}, "O7": {"Vzz_1e21_V_per_m2": 10.9, "asymmetry": 0.44, "isotope": "17O", "quadrupole_coupling_size_MHz": 6.75, "highest_NQR_line_MHz": 1.96}, "O8": {"Vzz_1e21_V_per_m2": 11.5, "asymmetry": 0.14, "isotope": "17O", "quadrupole_coupling_size_MHz": 7.1, "highest_NQR_line_MHz": 2.12}, "O9": {"Vzz_1e21_V_per_m2": 9.47, "asymmetry": 0.09, "isotope": "17O", "quadrupole_coupling_size_MHz": 5.86, "highest_NQR_line_MHz": 1.76}, "O10": {"Vzz_1e21_V_per_m2": 9.5, "asymmetry": 0.99, "isotope": "17O", "quadrupole_coupling_size_MHz": 5.88, "highest_NQR_line_MHz": 1.56}, "O11": {"Vzz_1e21_V_per_m2": 9.68, "asymmetry": 0.87, "isotope": "17O", "quadrupole_coupling_size_MHz": 5.99, "highest_NQR_line_MHz": 1.62}, "O12": {"Vzz_1e21_V_per_m2": 9.12, "asymmetry": 0.22, "isotope": "17O", "quadrupole_coupling_size_MHz": 5.65, "highest_NQR_line_MHz": 1.68}, "O13": {"Vzz_1e21_V_per_m2": 9.23, "asymmetry": 0.28, "isotope": "17O", "quadrupole_coupling_size_MHz": 5.71, "highest_NQR_line_MHz": 1.69}, "O14": {"Vzz_1e21_V_per_m2": 9.58, "asymmetry": 0.85, "isotope": "17O", "quadrupole_coupling_size_MHz": 5.93, "highest_NQR_line_MHz": 1.61}, "O15": {"Vzz_1e21_V_per_m2": -9.66, "asymmetry": 0.95, "isotope": "17O", "quadrupole_coupling_size_MHz": 5.98, "highest_NQR_line_MHz": 1.59}, "O16": {"Vzz_1e21_V_per_m2": 12.3, "asymmetry": 0.18, "isotope": "17O", "quadrupole_coupling_size_MHz": 7.63, "highest_NQR_line_MHz": 2.28}, "O17": {"Vzz_1e21_V_per_m2": 11.4, "asymmetry": 0.14, "isotope": "17O", "quadrupole_coupling_size_MHz": 7.04, "highest_NQR_line_MHz": 2.11}, "O18": {"Vzz_1e21_V_per_m2": 10.8, "asymmetry": 0.45, "isotope": "17O", "quadrupole_coupling_size_MHz": 6.69, "highest_NQR_line_MHz": 1.93}, "O19": {"Vzz_1e21_V_per_m2": -12.1, "asymmetry": 0.57, "isotope": "17O", "quadrupole_coupling_size_MHz": 7.49, "highest_NQR_line_MHz": 2.13}, "O20": {"Vzz_1e21_V_per_m2": 12.5, "asymmetry": 0.3, "isotope": "17O", "quadrupole_coupling_size_MHz": 7.72, "highest_NQR_line_MHz": 2.28}, "O21": {"Vzz_1e21_V_per_m2": 10.6, "asymmetry": 0.32, "isotope": "17O", "quadrupole_coupling_size_MHz": 6.54, "highest_NQR_line_MHz": 1.92}, "O22": {"Vzz_1e21_V_per_m2": 9.46, "asymmetry": 0.38, "isotope": "17O", "quadrupole_coupling_size_MHz": 5.85, "highest_NQR_line_MHz": 1.71}, "O23": {"Vzz_1e21_V_per_m2": -11.6, "asymmetry": 0.68, "isotope": "17O", "quadrupole_coupling_size_MHz": 7.17, "highest_NQR_line_MHz": 2.0}, "O24": {"Vzz_1e21_V_per_m2": 13.1, "asymmetry": 0.2, "isotope": "17O", "quadrupole_coupling_size_MHz": 8.11, "highest_NQR_line_MHz": 2.41}}}, "ground_state": {"method": "r²SCAN+U", "program": "dft", "energy_above_hull_meV_per_atom": 48, "magnetic_order": "ferrimagnetic"}, "notes_on_the_results": {"notes": ["By Löwdin's projections, Cu1's d orbitals hold 9.22 electrons, and dxy + dx²−y² − (dxz + dyz)/2 − dz² is −0.69, with z along the axis of Vzz; Cu2's d orbitals hold 9.18 electrons, and dxy + dx²−y² − (dxz + dyz)/2 − dz² is +0.66, with z along the axis of Vzz. These counts move charge from anions to cations, so they compare only between sites with like neighbours, and to about 0.03 electron. A positive imbalance makes Vzz more positive, but uneven p orbitals, which aren't counted, often outweigh it.", "Where the asymmetry is near 1, Vzz's sign and axis say little.", "The remaining notes are on the crystal's structure and ground state.", "The crystal's relaxation began in space group R3 with 36 atoms in the primitive cell, and didn't keep that symmetry.", "The electrons with a U may settle in several states, and this is the lowest that a search found in this cell."]}, "run_times": {"this_property": ["r²SCAN+U single point with electric field gradients (36 atoms, 120 k-points, spin-polarised): 3.5 min on 16 vCPUs (AMD EPYC).", "r²SCAN+U single point (36 atoms, 120 k-points, spin-polarised): 3.7 min on 16 vCPUs (AMD EPYC).", "Together these used 1.9 vCPU-hours."]}}